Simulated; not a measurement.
{"formula": "BeTe0.492Se0.508", "space_group": "F-43m", "property": "random alloy", "of": {"alloy": "BeTe1-xSex", "x": 0.508}, "method": {"name": "r²SCAN on a special quasirandom cell of 130 atoms, at 0 K and without the entropy of mixing; the gap is HSE06's without spin–orbit coupling, self-consistent on one k-point, plus what a dense mesh adds in the end members, and with degenerate band edges averaged", "program": "The DFT code, and icet 4.0 for the arrangement", "known_error": "In our tests on 14 alloys of tetrahedral semiconductors, the gap (with spin–orbit coupling, where that was calculated) was on average 0.2 eV narrower than the measured one (mostly at low temperature); and outside the nitrides the bowing was on average 0.1 eV off, and usually too small."}, "notes": ["The distances are means over each shared site's 4 nearest atoms.", "The formation energy is relative to hcp Be, trigonal Te and trigonal Se."], "values": {"band_gap_eV": 2.86, "band_gap_with_spin_orbit_eV": 2.64, "gap_type": "indirect", "valence_top_at": "Γ", "conduction_bottom_at": "X", "bowing_at_this_x_eV": 0.96, "end_members_gaps_in_this_structure_eV": {"BeTe": 2.7, "BeSe": 3.49}, "mixing_energy_meV_per_atom": 35.4, "interaction_parameter_eV_per_shared_site": 0.283, "formation_energy_eV_per_atom": -0.67, "density_g_per_cm3": 4.7, "volume_Å3_per_atom": 19.79, "volume_above_vegards_law_percent": 0.2, "mean_nearest_neighbour_distances_Å": {"Be–Te": 2.42, "Be–Se": 2.27}}, "structure": {"cell": {"a": 5.41}, "sites": [["Be", "4a", 0, 0, 0], [{"Te": 0.492, "Se": 0.508}, "4c", 0.25, 0.25, 0.25]], "relaxed_in": "r²SCAN", "starting_structure": "one between the relaxed BeTe and BeSe, both begun in the structure of BeTe, which is a calculated one from the Materials Project"}, "ground_state": {"method": "r²SCAN", "program": "dft", "energy_above_hull_meV_per_atom": 35}, "notes_on_the_results": {"notes": ["The gap with spin–orbit coupling is HSE06's, less the 0.22 eV that the coupling takes from r²SCAN's gap in this cell.", "The structure is the supercell's average, in BeTe's symmetry, and the atoms lie up to 0.22 Å from its sites. A learned potential took the relaxation's first steps, and DFT finished it."]}, "run_times": {"this_property": ["r²SCAN single point, 3 runs (2 atoms): from 3 s (5×5×5 k-mesh) to 4 s (9×9×9 k-mesh) on 4 vCPUs (Intel Xeon), summing to 11 s.", "r²SCAN relaxation (2 atoms, 6×6×6 k-mesh, 4 steps): 5 s on 4 vCPUs (Intel Xeon).", "r²SCAN single point with band energies, 2 runs (2 atoms, 6×6×6 k-mesh): 4 s (bands at 5 k-points) and 6 s (bands at 52 k-points) on 4 vCPUs (Intel Xeon).", "r²SCAN+SOC single point with band energies, 2 runs (2 atoms, 5×5×5 k-mesh): 4 s (bands at 9 k-points) and 5 s (with a search for the band edges over many further k-points) on 4 vCPUs (Intel Xeon).", "The learned potential PET-MAD, first guess at the structure, which DFT may not use (2 atoms): 9 s on 4 vCPUs (AMD EPYC).", "r²SCAN single point, 4 runs (2 atoms): from 4 s (7×7×7 k-mesh, spin-polarised) to 9 s (520 k-points) on 4 vCPUs (AMD EPYC), summing to 25 s.", "r²SCAN relaxation (2 atoms, 7×7×7 k-mesh, 4 steps): 5 s on 4 vCPUs (AMD EPYC).", "r²SCAN relaxation (130 atoms, 2×2×2 k-mesh, 4 steps): 2.1 min on 16 vCPUs (AMD EPYC).", "r²SCAN single point with band energies, 4 runs (2 atoms): from 3 s (7×7×7 k-mesh, bands at 68 k-points) to 6 s (65 k-points, bands at 2 k-points) on 4 vCPUs (AMD EPYC), summing to 18 s.", "r²SCAN single point with band energies (130 atoms, 1 k-point, bands at 4 k-points): 40 s on 16 vCPUs (AMD EPYC).", "The learned potential PET-MAD, relaxations of the shaken end members, with the choice of their supercell (130 atoms): 77 s on 4 vCPUs (AMD EPYC).", "HSE06 single point with band energies, 4 runs (2 atoms, bands at 2 k-points): from 5 s (6×6×6 k-mesh) to 10 s (65 k-points) on 16 vCPUs (AMD EPYC), summing to 28 s.", "icet and the learned potential PET-MAD, search for a special quasirandom structure, and its relaxation to start DFT from (130 atoms): 54 s on 4 vCPUs (AMD EPYC).", "r²SCAN+SOC single point with band energies, 2 runs (2 atoms, 65 k-points, bands at 2 k-points): 7 to 9 s each on 4 vCPUs (AMD EPYC).", "r²SCAN+SOC single point with band energies (130 atoms, 1 k-point, bands at 2 k-points): 2.9 min on 16 vCPUs (AMD EPYC).", "HSE06 single point with unfolded bands (130 atoms, 1 k-point, bands at 2 k-points): 22 min on 32 vCPUs (AMD EPYC).", "Together these used 13 vCPU-hours.", "Of these, the runs added for a random alloy's supercell (methods run: r²SCAN, a learned potential, HSE06, r²SCAN+SOC) used 13 vCPU-hours.", "A calculation may also rest on runs that weren't added for it.", "Its runs, timed or not, include those on its pure end members."]}}